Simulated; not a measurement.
{"material": "amorphous Sc₀.₇Er₀.₃O₁.₅ on GaN", "family": "amorphous insulators on GaN and silicon carbide", "design": {"channel": "GaN", "host": "Sc", "guest": "Er", "share": 0.3, "nitrogen": 0}, "what": "one cell of amorphous Sc₀.₇Er₀.₃O₁.₅", "formula": "Er12Sc28O60", "method": "Quenched from the melt with the learned potential PET-MAD, which also gave the vibrations, and relaxed with its cell in r²SCAN (our DFT code). The gap with vibrations is from one snapshot, so its difference from the gap at rest is noisy. A gap is at Γ. It passes over one filled level for every 20 anions, and up to as many empty ones that are spread over fewer than ten atoms. Our DFT code is version 0.2.0, and VASP is version 6.6.1, in our patched build r10. PET-MAD gives forces in two ways, as the gradient of its energy and by a quicker direct prediction, which needn't agree with it. This cell was quenched with the gradient, and the glasses in the method's own check against measurements with the direct forces. The optical permittivity is from r²SCAN in VASP.", "check_against_measurements": {"summary": "Barriers for holes were compared with 18 photoemission values from three groups, mostly of simple oxides on GaN. A change of insulator within one group's values was 0.63 eV off, against 1.03 eV for predicting no change, but among the metal oxides alone it was hardly better than predicting no change. Barriers for electrons failed the same check (1.6 eV off, no better than no change), and oxynitrides, the interface's own dipole and the other properties are unchecked.", "properties": {"barrier for holes": {"bar": "missed, with an error in a change of 0.63 eV, where 0.5 was allowed and predicting no change gives 1.03", "least_change_taken_as_resolved": "0.65 eV"}}, "failed": {"barrier for electrons": "an error in a change of 1.63 eV, against a bar of 0.50 and 1.60 for predicting no change"}}, "known_limit": "Against 12 measured cases on GaN and SiC, ten of this method's conduction edges were within about 0.8 eV, as often high as low. MgO's was about 3 eV too low, and that of an oxide of Al and Ti 1.5 eV too high. So a change in the barrier for electrons between insulators was no better than predicting none. Where our DFT code holds a lanthanide's 4f shell in the core, it uses pslibrary's PAW files with an added f projector. That projector was set by agreement with VASP, so a repeat in VASP isn't wholly independent.", "caveats": ["The learned potential treated Er as Y. DFT has Er with its 4f shell in the core, so the edges leave out any 4f levels.", "By our own rule, a cell is partly crystallised if its cations' strongest Bragg peak is over half a perfect crystal's. Glassy ones have 0.15 to 0.4 of it, and some lie between.", "The hybrid's gaps of these glasses can miss those of real films by about 2 eV either way. Silica's is 9.9 eV against a measured 8.9 (Afanas'ev and Stesmans, 2000), and MgO's barriers on GaN are 2.3 eV for holes and 0.1 for electrons, against a measured 1.2 and 2.8 (Supardan and colleagues, 2019)."], "quench_ps": 13.8, "partly_crystallised": false, "density_g_cm3": 5.346, "optical_permittivity_zz": 4.04, "gap_ev": {"r2scan": 4.396, "hse06": 5.482, "dielectric_dependent_pbe0": 6.203, "dielectric_dependent_pbe0_with_vibrations": 5.897}, "cations": {"Er": {"anions_around": 6.333, "median_bond_angstrom": 2.273}, "Sc": {"anions_around": 5.714, "median_bond_angstrom": 2.104}}, "largest_force_left_ev_angstrom": 0.032, "structure_from_learned_potential": {"lattice_angstrom": [[11.031, 0.0, 0.0], [0.0, 11.031, 0.0], [0.0, 0.0, 11.031]], "sites_fractional": [["Er", 0.7375, 0.3107, 0.1516], ["O", 0.1687, 0.2167, 0.3619], ["O", 0.8164, 0.6844, 0.6639], ["Sc", 0.0878, 0.8341, 0.8806], ["Er", 0.9546, 0.8638, 0.3437], ["Sc", 0.6531, 0.2571, 0.6645], ["Sc", 0.3004, 0.5089, 0.8835], ["Sc", 0.3706, 0.242, 0.6913], ["O", 0.085, 0.7859, 0.1973], ["O", 0.4312, 0.5831, 0.9916], ["O", 0.8066, 0.1853, 0.7313], ["Sc", 0.9574, 0.6347, 0.5652], ["O", 0.2587, 0.5847, 0.5042], ["Sc", 0.4386, 0.119, 0.198], ["O", 0.1892, 0.6678, 0.937], ["Sc", 0.5326, 0.298, 0.3819], ["Sc", 0.4324, 0.5054, 0.5616], ["O", 0.881, 0.9497, 0.7352], ["Er", 0.7238, 0.5985, 0.2644], ["Sc", 0.0161, 0.5607, 0.8742], ["O", 0.4681, 0.8327, 0.9437], ["O", 0.2737, 0.356, 0.5797], ["Sc", 0.0779, 0.3896, 0.1448], ["O", 0.3081, 0.0863, 0.6006], ["Sc", 0.3249, 0.7453, 0.0325], ["Er", 0.3814, 0.4642, 0.1626], ["O", 0.1392, 0.4326, 0.8116], ["O", 0.289, 0.0229, 0.2157], ["Sc", 0.1675, 0.4901, 0.6382], ["Er", 0.6803, 0.7466, 0.5212], ["Er", 0.2385, 0.7634, 0.616], ["O", 0.2366, 0.9037, 0.9825], ["Sc", 0.9988, 0.1771, 0.3694], ["O", 0.4573, 0.1035, 0.3966], ["Er", 0.1183, 0.0298, 0.1108], ["Er", 0.8603, 0.0809, 0.8946], ["O", 0.0417, 0.2027, 0.7705], ["Sc", 0.2624, 0.3652, 0.3921], ["O", 0.5059, 0.326, 0.572], ["O", 0.7591, 0.3971, 0.6017], ["Sc", 0.5863, 0.9426, 0.0278], ["O", 0.39, 0.8631, 0.7168], ["O", 0.6682, 0.1097, 0.5448], ["O", 0.7161, 0.1895, 0.9922], ["O", 0.0798, 0.2217, 0.0502], ["Sc", 0.7247, 0.5279, 0.7263], ["Sc", 0.957, 0.7067, 0.0958], ["O", 0.7273, 0.5065, 0.0925], ["O", 0.002, 0.9632, 0.9712], ["O", 0.3822, 0.2839, 0.2568], ["O", 0.4308, 0.4573, 0.3838], ["O", 0.5716, 0.6081, 0.6229], ["Sc", 0.5068, 0.7258, 0.7713], ["O", 0.5215, 0.1467, 0.7554], ["O", 0.8853, 0.4644, 0.7989], ["Sc", 0.5473, 0.2405, 0.9267], ["Er", 0.196, 0.6744, 0.3299], ["O", 0.8365, 0.7563, 0.2159], ["O", 0.6229, 0.1832, 0.2502], ["O", 0.689, 0.4005, 0.3359], ["O", 0.0599, 0.7459, 0.4659], ["O", 0.188, 0.4772, 0.2692], ["O", 0.353, 0.6912, 0.2047], ["O", 0.0847, 0.6486, 0.7027], ["O", 0.9966, 0.5297, 0.0643], ["O", 0.6574, 0.6504, 0.8571], ["Sc", 0.7831, 0.8092, 0.8064], ["O", 0.4662, 0.0827, 0.0043], ["Er", 0.2605, 0.0404, 0.4115], ["Er", 0.6533, 0.0228, 0.3615], ["O", 0.9344, 0.7265, 0.9119], ["Sc", 0.6034, 0.5091, 0.9656], ["O", 0.6294, 0.8471, 0.6973], ["Sc", 0.4578, 0.8083, 0.3176], ["O", 0.5351, 0.3607, 0.0654], ["O", 0.2595, 0.1266, 0.8257], ["O", 0.3493, 0.5983, 0.7231], ["Sc", 0.8483, 0.0539, 0.5906], ["O", 0.9792, 0.0384, 0.2553], ["O", 0.8956, 0.2283, 0.5075], ["Sc", 0.3532, 0.9775, 0.8694], ["O", 0.548, 0.9327, 0.2063], ["O", 0.1532, 0.9032, 0.7325], ["O", 0.8029, 0.9185, 0.4586], ["O", 0.2353, 0.4092, 0.0372], ["Sc", 0.1358, 0.071, 0.6797], ["O", 0.3672, 0.3387, 0.8439], ["O", 0.3001, 0.8338, 0.4248], ["Er", 0.5041, 0.9963, 0.6117], ["O", 0.6261, 0.3896, 0.8223], ["O", 0.5499, 0.8844, 0.459], ["Sc", 0.176, 0.2703, 0.9011], ["O", 0.578, 0.6821, 0.3495], ["O", 0.7372, 0.9256, 0.9417], ["O", 0.9279, 0.3288, 0.2678], ["Sc", 0.8444, 0.4011, 0.4368], ["O", 0.8328, 0.5938, 0.4305], ["O", 0.0537, 0.0393, 0.5107], ["Sc", 0.9253, 0.3227, 0.6877], ["O", 0.0077, 0.4512, 0.5558]]}, "structure_after_r2scan": {"lattice_angstrom": [[11.196, -0.043, -0.201], [-0.043, 10.674, -0.048], [-0.201, -0.048, 10.988]], "sites_fractional": [["Er", 0.7288, 0.3066, 0.1566], ["O", 0.1666, 0.2167, 0.3425], ["O", 0.8144, 0.6817, 0.6629], ["Sc", 0.0916, 0.8289, 0.8672], ["Er", 0.9575, 0.8733, 0.3525], ["Sc", 0.6474, 0.2549, 0.6769], ["Sc", 0.3024, 0.5102, 0.8806], ["Sc", 0.3684, 0.2423, 0.6912], ["O", 0.0884, 0.8105, 0.2067], ["O", 0.4311, 0.5868, 0.9953], ["O", 0.801, 0.1815, 0.7465], ["Sc", 0.9574, 0.6413, 0.5682], ["O", 0.2526, 0.5814, 0.5007], ["Sc", 0.4369, 0.1141, 0.1997], ["O", 0.1937, 0.6702, 0.9347], ["Sc", 0.5327, 0.3033, 0.3847], ["Sc", 0.4279, 0.5066, 0.5659], ["O", 0.8879, 0.9486, 0.7468], ["Er", 0.7379, 0.6045, 0.258], ["Sc", 0.0215, 0.5556, 0.8849], ["O", 0.4751, 0.8439, 0.9407], ["O", 0.2691, 0.3512, 0.5767], ["Sc", 0.0751, 0.3913, 0.1454], ["O", 0.3096, 0.0842, 0.5931], ["Sc", 0.3322, 0.7552, 0.0296], ["Er", 0.3786, 0.4682, 0.1621], ["O", 0.1418, 0.4277, 0.8077], ["O", 0.2916, 0.0106, 0.2134], ["Sc", 0.162, 0.4876, 0.6339], ["Er", 0.6795, 0.739, 0.5185], ["Er", 0.2401, 0.7637, 0.6109], ["O", 0.2369, 0.9124, 0.9733], ["Sc", 0.9993, 0.1768, 0.3692], ["O", 0.4573, 0.0959, 0.3981], ["Er", 0.1155, 0.0193, 0.1201], ["Er", 0.8651, 0.0738, 0.9086], ["O", 0.0381, 0.1923, 0.7673], ["Sc", 0.264, 0.3667, 0.3877], ["O", 0.5023, 0.3253, 0.5762], ["O", 0.755, 0.3905, 0.6042], ["Sc", 0.6003, 0.967, 0.027], ["O", 0.3906, 0.8657, 0.7111], ["O", 0.662, 0.1089, 0.5501], ["O", 0.7004, 0.1615, 0.0049], ["O", 0.0658, 0.2121, 0.0423], ["Sc", 0.7278, 0.5252, 0.7327], ["Sc", 0.96, 0.7434, 0.0871], ["O", 0.7334, 0.5018, 0.0913], ["O", 0.9976, 0.9325, 0.9898], ["O", 0.3827, 0.2852, 0.2575], ["O", 0.4299, 0.4652, 0.3858], ["O", 0.571, 0.6088, 0.6226], ["Sc", 0.5113, 0.7338, 0.7688], ["O", 0.5153, 0.1389, 0.7592], ["O", 0.8874, 0.4592, 0.8053], ["Sc", 0.5346, 0.2442, 0.9297], ["Er", 0.1945, 0.6815, 0.3269], ["O", 0.8459, 0.7655, 0.2145], ["O", 0.6181, 0.1824, 0.2575], ["O", 0.6871, 0.4041, 0.3343], ["O", 0.0634, 0.7452, 0.4645], ["O", 0.1902, 0.4808, 0.265], ["O", 0.3471, 0.6906, 0.2023], ["O", 0.0901, 0.6523, 0.7022], ["O", 0.0053, 0.5457, 0.0716], ["O", 0.6597, 0.6524, 0.8587], ["Sc", 0.7849, 0.8051, 0.8081], ["O", 0.4555, 0.0907, 0.0071], ["Er", 0.2611, 0.0375, 0.4055], ["Er", 0.6514, 0.0196, 0.3661], ["O", 0.9376, 0.7193, 0.898], ["Sc", 0.6027, 0.5138, 0.9706], ["O", 0.632, 0.8528, 0.6938], ["Sc", 0.4605, 0.8062, 0.3113], ["O", 0.5362, 0.3643, 0.0732], ["O", 0.2596, 0.1342, 0.8135], ["O", 0.3499, 0.6009, 0.7216], ["Sc", 0.8318, 0.0513, 0.6027], ["O", 0.9695, 0.043, 0.2486], ["O", 0.8968, 0.2145, 0.515], ["Sc", 0.3583, 0.9847, 0.866], ["O", 0.5501, 0.9344, 0.2019], ["O", 0.1537, 0.9046, 0.7221], ["O", 0.8027, 0.9161, 0.4622], ["O", 0.2319, 0.4039, 0.0361], ["Sc", 0.1381, 0.0731, 0.6651], ["O", 0.3816, 0.344, 0.847], ["O", 0.3053, 0.8311, 0.4257], ["Er", 0.4976, 0.9953, 0.6029], ["O", 0.6299, 0.3871, 0.8296], ["O", 0.5523, 0.8781, 0.4576], ["Sc", 0.1677, 0.2638, 0.9018], ["O", 0.59, 0.6837, 0.3324], ["O", 0.7465, 0.9173, 0.9493], ["O", 0.9203, 0.3313, 0.2719], ["Sc", 0.8392, 0.3994, 0.4401], ["O", 0.8309, 0.5971, 0.4322], ["O", 0.0729, 0.0296, 0.4877], ["Sc", 0.922, 0.3171, 0.6916], ["O", 0.999, 0.4499, 0.5586]]}, "run_times": ["r²SCAN and HSE06 on the channel's crystal in our DFT code (4 atoms): 11 s on 16 vCPUs (Intel Xeon).", "melt and quench of the insulator on the channel with PET-MAD, 10 runs (287 atoms): 1,365 to 4,571 s each on 16 vCPUs (AMD EPYC).", "r²SCAN relaxation of the stack in our DFT code, 10 runs (377 atoms): 403 to 1,712 s each on 16 vCPUs (AMD EPYC, Intel Xeon).", "melt, quench and vibrations of the glass with PET-MAD, on its energy's gradient, 6 runs (100 atoms): 4,101 to 4,257 s each on 4 vCPUs (AMD EPYC).", "r²SCAN relaxation of the glass in our DFT code, 6 runs (100 atoms): 101 to 444 s each on 16 vCPUs (AMD EPYC, Intel Xeon).", "levels of the glass in our DFT code, once with HSE06 and twice with dielectric-dependent PBE0, 6 runs (100 atoms): 224 to 337 s each on 16 vCPUs (AMD EPYC)."]}